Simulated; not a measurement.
{"formula": "HoCuS2", "space_group": "Pnma", "property": "point defect", "of": {"defect": "Ho vacancy"}, "method": {"name": "HSE06 supercell at one k-point, with the atoms held where r²SCAN left them after a search in PBEsol, and corrected for its size", "program": "VASP 6.6.1, with our DFT code for the band gap and the permittivities, and pydefect 0.10.1 for the correction"}, "notes": ["Charges from +3 to −3 were calculated, in a supercell of 64 atoms whose images lie 10.0 Å apart. There, at one mean-value k-point, away from Γ, VASP relaxed 38 defect structures with PBEsol, and then, with r²SCAN, the best at each charge that the defect held. A relaxation stops, often at its first step in the second functional, once it is predicted to gain under 4 meV more in the first or 8 meV in the second, and that gain is counted. One that runs out of steps may have up to 50 meV left. The size correction (after Kumagai and Oba) uses a static permittivity of 13.4 to 16.3 by axis.", "At a charge of −1 or above, the vacancy's holes can bond the anions around it in many ways. So further starting structures brought those anions together, or moved one towards the empty site. The most promising new structures, if any, were also relaxed in r²SCAN, and count where it finds them clearly lower. A still lower one isn't ruled out.", "The remaining notes are on the crystal's structure and ground state.", "Ho is calculated as trivalent, with its 4f electrons held in the core, so their moment and levels are left out. Its PAW file is pslibrary's, regenerated with an added f projector that was set by agreement with VASP.", "r²SCAN puts Cu's and Ag's filled d levels too high, so such a compound's gap is typically 0.6 to 1.1 eV too narrow, and can close."], "caution": "Some of these results are doubtful; see the notes after them.", "structure": {"cell": {"a": 13.345, "b": 3.925, "c": 6.225}, "sites": [["Ho", "4c", 0.1342, 0.25, 0.0009], ["Cu", "4c", 0.4562, 0.25, 0.1225], ["S", "4c", 0.2965, 0.25, 0.258], ["S", "4c", 0.4606, 0.25, 0.7452]], "relaxed_in": "r²SCAN", "starting_structure": "a measured one from the Crystallography Open Database"}, "values": {"host_band_gap_eV": 2.63, "stable_charges": null, "transition_levels": [{"charges": "+1/-1", "above_valence_band_eV": null, "below_conduction_band_eV": null}, {"charges": "-1/-3", "above_valence_band_eV": null, "below_conduction_band_eV": null}]}, "ground_state": {"method": "r²SCAN", "program": "our DFT code", "energy_above_hull_meV_per_atom": 0, "magnetic_order_without_4f_moments": "none"}, "notes_on_the_results": {"notes": ["VASP then ran HSE06 on five of the defect's structures and on the perfect cell, with the atoms held. Those are the states that were stable in r²SCAN or might become so, and the hybrid hasn't tested any other charge. The valence-band top is the perfect cell's highest level, moved by r²SCAN's step from its k-point to the true top, and the gap of 2.6 eV is HSE06's by our DFT code. The 4f electrons of Ho are held in the core, so any band edge, level or trapping that they would bring is left out.", "As the Fermi level rises through the gap, the defect's charge seems to go from +1 to −1, then −3. (+1/−1) isn't settled, and came out 0.53 eV above the valence-band top and 2.10 eV below the conduction-band bottom. It takes more than one electron at once, but there the charge 0 lies 0.05 eV higher, so near that a negative U isn't shown. (−1/−3) isn't settled: at a charge of −2, the search for a trapped hole found only one that has at most a quarter of its orbital on any one atom, and whose depth this method can't give. Such a carrier can still be a small polaron that one atom shares with its neighbours. By r²SCAN or r²SCAN+rVV10, with the self-interaction taken out, most that we examined had over two thirds of their orbital on seven atoms. Whatever that state's energy, the charges −1 and −3 cross 0.79 eV above the valence-band top and 1.84 eV below the conduction-band bottom. The charge of −1 may not be stable at all, since the state at a charge of −2 may lie lower.", "Counting from the valence-band top, the study from r²SCAN's energies, in the same gap, has (+1/0) at 0.24 eV; (0/−3) unsettled at 0.81 eV. Not all of that study's levels are settled.", "At a charge of −3, its 6 nearest S (at first 2.64 to 2.79 Å away) move by under 0.05 Å on average. At a charge of −1, one Cu atom nearby moves 2.4 Å towards the site, and then has 3 S at 2.20 to 2.31 Å and 1 Cu at 2.62 Å, and two S have formed a bond of 2.18 Å. At a charge of +1, one Cu atom nearby moves 3.1 Å, into the empty site, and then has 4 S at 2.21 to 2.51 Å and 1 Cu at 2.60 Å, and 3 atoms have between them formed 2 S–S bonds of 2.10 to 2.14 Å.", "At a charge of +1 it has in effect become Cu on Ho's site beside a vacancy of Cu. No barrier to that change was calculated, so a plain vacancy may persist, with other levels. Only the nearest neighbours are listed, so longer bonds may be left out.", "The study in r²SCAN has these doubts, which the hybrid hasn't tested. With the Fermi level at the conduction-band bottom, Cu on Ho's site and a distant vacancy of Cu together cost 1.0 eV less, so there this vacancy may turn into such a pair.", "HSE06 often makes so wide a gap too narrow, by a few tenths of an eV or, in the widest, by over 2 eV, so levels may lie further from one edge or both than is given, and one just inside the true gap may be missed."], "on_the_method": {"known_error": "This sort of defect wasn't checked systematically, but donors' levels deeper than 0.1 eV were 0.3 eV from measured ones on average, and anion vacancies' 0.5 eV."}}, "run_times": {"this_property": ["Our DFT code, r²SCAN single point (16 atoms, 30 k-points): 13 s on 4 vCPUs (AMD EPYC).", "Our DFT code, HSE06 single point with band energies (16 atoms, 30 k-points, bands at 4 k-points): 3.0 min on 16 vCPUs (AMD EPYC).", "Our DFT code, r²SCAN single point with band energies (16 atoms, 64 k-points, bands at 4 k-points): 20 s on 4 vCPUs (AMD EPYC).", "Our DFT code, r²SCAN DFPT Γ-point phonons, permittivity and Born charges with their ground state (16 atoms, 48 k-points, 384-point k-mesh for the field's response in a reduced basis): 8.2 min on 16 vCPUs (AMD EPYC).", "pydefect, finite-size charge corrections, 55 runs: 2 to 5 s each on 4 vCPUs, summing to 2.5 min.", "Its runs, timed or not, include those on the perfect crystal, and the semilocal search for the defect's structures."]}}